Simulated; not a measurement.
{"formula": "IrGe2", "space_group": "I4/mcm", "property": "optical response and colour of a metal", "method": {"name": "r²SCAN", "program": "dft", "known_error": "In our tests on 21 metals, its reflectance near 633 nm missed the measured one by 4 percentage points in the median, but by 19 to 28 in copper, TiN and AuAl₂, and in an earlier test by 38 in VN."}, "notes": ["The spectrum is that of independent particles, without local fields or spin–orbit coupling. The free electrons' damping isn't calculated, but taken as 0.1 eV. The transitions between bands are smeared by 0.1 eV, and their lifetimes, which would smooth peaks and dips, are left out.", "A reflectance is a flat surface's at normal incidence, and the colour is that of its mirror reflection in daylight. They and ε are means over polarisations. The film is free-standing and has that mean ε, and the sunlight is AM1.5G. The sphere is far smaller than the wavelength, and a value for a range is a mean over photon energy.", "The lowest plasmon is taken as the first energy at which ε₁ rises through zero with an ε₂ under 2, or under 5 if that zero is sharp. The strongest peak of energy loss can lie far higher. Over 8 eV ε₁ often grazes zero, so the plasmon can be many eV wide, and another zero could have counted. Its energy hasn't been tested against measurement."], "values": {"unscreened_plasma_energy_of_free_electrons_eV": 5.69, "least_unscreened_plasma_energy_over_polarisations_eV": 4.83, "polarisation_of_plasmon_and_onset": "across c", "lowest_plasmon_eV": 19.6, "interband_onset_eV": null, "reflectance_percent": {"450 nm": 46, "550 nm": 48, "633 nm": 51, "650 nm": 52}, "permittivity_at_633_nm": {"ε1": 1.0, "ε2": 17}, "interband_ε2": {"0.5 eV": 35, "0.75 eV": 20, "1 eV": 17, "1.25 eV": 18, "1.5 eV": 22, "2 eV": 16, "3 eV": 13, "5 eV": 17}, "colour_CIELAB": {"L*": 75, "a*": -1, "b*": 2, "C*": 2}, "sunlight_absorbed_by_an_opaque_piece_percent": 43, "daylight_through_a_10_nm_film_percent": 26, "width_of_hyperbolic_range_eV": 0.0, "absorption_of_a_small_sphere_in_water_um2_per_um3": {"400 to 700 nm": 14, "700 to 1350 nm": 6.3}, "mean_interband_ε2_from_800_to_2500_nm": 20}, "structure": {"cell": {"a": 5.865, "c": 5.543}, "sites": [["Ir", "4a", 0, 0, 0.25], ["Ge", "8h", 0.1509, 0.6509, 0]], "relaxed_in": "r²SCAN", "starting_structure": "a guess, made by putting other elements into a known structure and scaling its cell"}, "ground_state": {"method": "r²SCAN", "program": "dft", "energy_above_hull_meV_per_atom": 152, "magnetic_order": "none"}, "notes_on_the_results": {"notes": ["The free electrons' plasma energy is 5.69 eV (6.1 across c and 4.8 along c). The plasmon is given for light polarised across c, where the crystal conducts best. That polarisation's ε₁ first rises through zero at 2.08 eV, but with an ε₂ of 16 that is too damped to count as a plasmon. The lowest zero that is sharp, or has little loss, is the plasmon at 19.60 eV.", "Up to 8 eV, the mean ε₂ of the transitions between bands has local peaks of 22 at 1.6 eV and 17 at 5.2 eV. For light polarised across c, the ε₂ of the transitions between bands is already over 1 at 0.3 eV, the lowest energy that is looked at, so no onset is given. A clear window, in which it stays under 1 just above the plasmon, is looked for only where the plasmon lies under 5 eV.", "At 633 nm, by axis, ε is −2.2 + 18i across c and 7.4 + 15i along c. Depending on the polarisation, it reflects 54% across c and 44% along c, a contrast of 10 points.", "Between 0.5 and 5 eV, a small sphere of it in water absorbs with its most prominent peak at 3.50 eV, where its cross-section for each volume is 22 μm² per μm³ and ε is 2.7 + 12i for the polarisation that absorbs most. By 5 eV that cross-section has risen further, to 29. The sphere's plasmon needs ε₁ near −3.5 and a small ε₂.", "From 1.20 eV to 2.07 eV, ε₁ is negative for one polarisation and positive for another, and that is the widest of several such stretches. But to count as hyperbolic it has to be larger in size than ε₂ in both, and no such range is 0.05 eV wide. Within that stretch it comes nearest at 1.80 eV, where ε is −4.2 + 21i across c and 6.0 + 16i along c.", "The remaining notes are on the crystal's structure and ground state.", "Another structure of this formula, one built by analogy in space group Cmce, lies 110 meV per atom below the crystal."]}, "run_times": {"this_property": ["r²SCAN single point with independent-particle optics (6 atoms, 9×9×9 k-mesh, 86 bands, k·p interpolation between the k-points): 32 s on 4 vCPUs (AMD EPYC)."]}}